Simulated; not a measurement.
{"formula": "ZnAlAsSe", "space_group": "R3m", "property": "spin–orbit splittings at the band edges", "method": {"name": "r²SCAN with spin–orbit coupling", "program": "dft", "known_error": "In our tests on 11 semiconductors with no atom heavier than tellurium, r²SCAN's split-off energies were typically 5% under the measured ones (in Carrier and Wei, arXiv:cond-mat/0403409), while its gaps are usually too narrow, and its spin splittings have had only one test against measurement (Sakano et al., arXiv:1205.3005)."}, "notes": ["The bands, and so the gap, were made self-consistent with spin–orbit coupling, with no atom moved.", "The remaining notes are on the crystal's structure and ground state.", "The gap in r²SCAN is typically 20 to 30% too narrow, by our tests."], "structure": {"cell": {"a": 4.011, "c": 19.63}, "sites": [["Zn", "3a", 0, 0, 0], ["Al", "3a", 0, 0, 0.496], ["As", "3a", 0, 0, 0.1234], ["Se", "3a", 0, 0, 0.6205]], "relaxed_in": "r²SCAN", "starting_structure": "a calculated one, made by putting other elements into a structure from the Materials Project or the Crystallography Open Database and relaxing it with the learned potential PET-OMat"}, "values": {"r²SCAN_gap_without_the_coupling_eV": 2.0, "r²SCAN_gap_with_the_coupling_eV": 1.9, "valence_top_at": "Γ", "conduction_bottom_at": "Γ", "valence_split_off_energy_eV": 0.3, "valence_spin_splitting_meV": 0, "valence_spin_splitting_coefficient_α_eV_Å": "under 0.05", "conduction_spin_splitting_meV": 0, "conduction_spin_splitting_coefficient_α_eV_Å": "under 0.05"}, "ground_state": {"method": "r²SCAN", "program": "dft", "energy_above_hull_meV_per_atom": 1, "magnetic_order": "none"}, "notes_on_the_results": {"notes": ["Without the coupling, the valence edge at Γ has three levels within 144 meV. With it, the second pair of levels there lies 83 meV lower than the first, and the third 365 meV lower. That fits one threefold level which the crystal field has split, with a split-off energy of 298 meV, though the levels' orbitals weren't examined.", "Without the coupling, the conduction edge isn't a threefold level that lies clear of the other bands, so it gets no split-off energy.", "Spins at the valence edge: the band's two branches lie within 1 meV of each other. Near Γ they have no splitting that is linear in k, or one with a coefficient under 0.05 eV Å.", "Spins at the conduction edge: the band's two branches lie within 1 meV of each other. Near Γ they have no splitting that is linear in k, or one with a coefficient under 0.05 eV Å."]}, "run_times": {"this_property": ["r²SCAN+SOC single point with band energies (4 atoms, 108 k-points, with a search for the band edges): 14 s on 16 vCPUs (AMD EPYC)."]}}